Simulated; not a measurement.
{"formula": "LaMg2", "space_group": "P6_3/mmc", "property": "plasma frequency and Fermi velocity", "method": {"name": "r²SCAN", "program": "The DFT code and BoltzTraP2 26.3.1", "known_error": "In our tests on 28 metals, its plasma frequencies missed the measured ones by 13% in the median and were mostly too high, most of all in the magnets Fe and FeSn, at 1.7 and 2.6 times the measured."}, "notes": ["BoltzTraP2 interpolated the bands from 2366 irreducible k-points. The sums over the Fermi surface are at 300 K, without spin–orbit coupling. The plasma frequency is Drude's, unscreened. All electrons are taken to have one mean free path λ, which isn't calculated. Correlations that make electrons heavier are left out.", "The remaining notes are on the crystal's structure and ground state.", "A real form can lie above another if it is made at high pressure or temperature. DFT can also misrank two forms, as r²SCAN puts rutile above anatase, and hcp Co above bcc."], "structure": {"cell": {"a": 6.239, "c": 10.103}, "sites": [["La", "4f", "1/3", "2/3", 0.0708], ["Mg", "2a", 0, 0, 0], ["Mg", "6h", 0.8306, 0.6612, 0.25]], "relaxed_in": "r²SCAN", "starting_structure": "a calculated one from the Materials Project"}, "values": {"plasma_frequency_eV": 2.43, "rms_fermi_velocity_1e5_m_per_s": 2.56, "resistivity_times_mean_free_path_1e-16_ohm_m2": 24.7, "lowest_plasma_frequency_eV": 2.16, "highest_plasma_frequency_eV": 2.55, "resistivity_times_mean_free_path_along_best_axis_1e-16_ohm_m2": 23.5, "resistivity_times_mean_free_path_along_worst_axis_1e-16_ohm_m2": 27.4}, "ground_state": {"method": "r²SCAN", "program": "dft", "energy_above_hull_meV_per_atom": 13, "magnetic_order": "none"}, "notes_on_the_results": {"notes": ["The plasma frequency is 2.55 eV in the ab plane and 2.16 along c, with a root mean square of 2.43. On their own k-mesh, these sums have 0.98 states per eV and atom at the Fermi level.", "The resistivity times λ is 23.5 × 10⁻¹⁶ Ω m² in the ab plane and 27.4 along c, with a harmonic mean of 24.7.", "The remaining notes are on the crystal's structure and ground state.", "The crystal lies 13 meV per atom above another structure of this formula, a measured one (COD 2206344) in space group Fd-3m."]}, "run_times": {"this_property": ["r²SCAN single point with band energies (12 atoms, 196 k-points, bands at 30 k-points): 18 s on 4 vCPUs (AMD EPYC).", "r²SCAN single point with band energies, 11 runs (12 atoms, 196 k-points): from 9 s (bands at 64 k-points) to 59 s (bands at 1,183 k-points) on 16 vCPUs (AMD EPYC), summing to 4.6 min.", "BoltzTraP2, band interpolation and Boltzmann transport, 6 runs (12 atoms, 11 bands): from 3 s (30 irreducible k-points) to 52 s (2,366 irreducible k-points) on 4 vCPUs (AMD EPYC), summing to 75 s.", "Together these used 80 vCPU-minutes."]}}